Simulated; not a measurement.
{"material": "amorphous Si₀.₈P₀.₂O₂.₁ on monolayer MoSe₂", "family": "amorphous insulators on monolayer channels", "design": {"channel": "MoSe2", "host": "Si", "guest": "P", "share": 0.2, "nitrogen": 0}, "what": "one periodic stack of amorphous Si₀.₈P₀.₂O₂.₁ and monolayer MoSe₂, with two interfaces", "formula": "Mo12H8O88P8Se24Si32", "method": "A stack is periodic, with one perfect trigonal prismatic sheet of 12 formula units between the two faces of a film of the insulator. The film was melted and quenched alone by the learned potential PET-MAD, with every mass set to 25 u, and four hydrogens on each face, which extra anions balance (two H₂O in an oxide). Restraints kept it within 21 Å, the anions apart, and each hydrogen on an anion near its face. That potential, with D3's dispersion, laid the sheet on the film and set the stack's height. Then r²SCAN+rVV10 relaxed its atoms for up to about eight steps at Γ, and r²SCAN at one other k-point lined up the sheet and the film's middle by the potentials at their atoms. The insulator's edges are medians over 6 cells of the glass alone, which PET-MAD quenched and r²SCAN relaxed. They are from PBE0 with 1/ε∞ of exact exchange, in one snapshot of PET-MAD's zero-point and 300 K vibrations. The sheet is cut from the 2H crystal, as r²SCAN+rVV10 relaxes that. Its edges are the free sheet's in HSE06, each moved as spin–orbit coupling moves r²SCAN's. The code is our DFT code, but for the crystal, the spin–orbit shifts and the glass's ε∞, which are VASP's.", "check_against_measurements": {"summary": "This method failed its check, against 20 barriers for holes by photoemission on MoS₂ and WS₂ of one or more layers. A change of insulator was 1.31 eV off (root mean square), where 0.5 was allowed and predicting no change gives 1.28. The values were 1.0 eV off, and the worst, one each of TiO₂ and ZnO, 2.5 eV. Three changes of channel on silica were 0.95 eV off, against 0.57. Six conduction edges by internal photoemission were from 0.4 eV too low to 1.4 eV too high. These figures are from before hydrogen was tethered to the anions in the melt. The channel's gap, which the barrier for electrons subtracts, is unchecked, as are the density, the permittivity and the bonds.", "properties": {}}, "caveats": ["The barriers rest on the dipoles of the film's faces, which the potential and the assumed amount of hydrogen set, and the standard errors leave that out. The potential feels no long-range field, and nothing keeps a film unpolarised. So a stack's barriers are for the film's middle, between faces whose own can differ by 2 eV. An insulator that is grown on a sheet may meet it quite differently, and its screening of the sheet's gap isn't included.", "A stack has a gap if r²SCAN gives it over 0.3 eV at its one k-point. The others are averaged in, and the mean is unsound if they are the majority.", "By our own rule, a cell is partly crystallised if its cations' strongest Bragg peak is over half a perfect crystal's. Glassy ones have 0.15 to 0.4 of it, and some lie between.", "The hybrid's gaps of these glasses can miss those of real films by about 2 eV either way. Silica's is 9.9 eV against a measured 8.9 (Afanas'ev and Stesmans, 2000).", "The quick quench leaves defects in some films, such as molecules of water, or silicon with under four anions."], "this_stack": {"electron_barrier_ev": 2.138, "hole_barrier_ev": 5.293, "r2scan_gap_at_one_k_point_ev": 2.001}, "mean_of_all_stacks": {"electron_barrier_ev": 2.487, "hole_barrier_ev": 4.941, "percent_with_a_gap": 81.25}, "partly_crystallised": false, "strongest_bragg_peak_of_the_cations": 0.203, "closest_pair_across_without_hydrogen": {"atoms": "Se–O", "angstrom": 3.01}, "hydrogens_on_no_anion": 0, "oxygens_with_two_or_more_hydrogens": 0, "silicons_with_under_four_anions": 0, "quench_ps": 14.1, "structure_from_learned_potential": {"lattice_angstrom": [[11.46, 0.0, 0.0], [-5.73, 9.924, 0.0], [0.0, 0.0, 27.68]], "sites_fractional": [["Mo", 0.1651, 0.6725, 0.0589], ["Se", 0.8303, 0.3394, 0.9989], ["Se", 0.833, 0.3394, 0.1192], ["Mo", 0.3324, 0.0056, 0.0597], ["Se", 0.9976, 0.6722, 0.9994], ["Se", 0.9986, 0.6722, 0.119], ["Mo", 0.165, 0.1738, 0.0591], ["Se", 0.8292, 0.8375, 0.0005], ["Se", 0.833, 0.8399, 0.1187], ["Mo", 0.3316, 0.5065, 0.0593], ["Se", 0.9982, 0.1724, 0.9988], ["Se", 0.9986, 0.1764, 0.1175], ["Mo", 0.4986, 0.8396, 0.0596], ["Se", 0.1663, 0.5069, 0.9987], ["Se", 0.1636, 0.5055, 0.1187], ["Mo", 0.4985, 0.3394, 0.0598], ["Se", 0.1663, 0.0065, 0.0001], ["Se", 0.1645, 0.0067, 0.1191], ["Mo", 0.6641, 0.6717, 0.0603], ["Se", 0.3328, 0.3401, 0.9996], ["Se", 0.3306, 0.3397, 0.1193], ["Mo", 0.8319, 0.0067, 0.0593], ["Se", 0.4993, 0.6731, 0.0], ["Se", 0.4973, 0.6728, 0.1197], ["Mo", 0.6659, 0.1735, 0.0594], ["Se", 0.3325, 0.84, 0.9996], ["Se", 0.3309, 0.8382, 0.119], ["Mo", 0.8314, 0.5052, 0.0595], ["Se", 0.4984, 0.1727, 0.0001], ["Se", 0.4989, 0.1727, 0.1193], ["Mo", 0.9983, 0.8387, 0.0593], ["Se", 0.6645, 0.5061, 0.0001], ["Se", 0.6653, 0.5052, 0.12], ["Mo", 0.9979, 0.3407, 0.0583], ["Se", 0.6649, 0.0062, 0.9996], ["Se", 0.6664, 0.0071, 0.119], ["Si", 0.5097, 0.0796, 0.5453], ["O", 0.2006, 0.1774, 0.352], ["O", 0.9979, 0.0544, 0.2064], ["O", 0.585, 0.8835, 0.3865], ["O", 0.0501, 0.505, 0.6266], ["O", 0.6441, 0.1223, 0.4172], ["O", 0.6761, 0.1669, 0.5425], ["P", 0.3866, 0.4479, 0.4472], ["P", 0.0126, 0.3539, 0.6369], ["O", 0.9815, 0.3458, 0.6934], ["Si", 0.5597, 0.9639, 0.4288], ["Si", 0.437, 0.5926, 0.8184], ["Si", 0.5161, 0.4583, 0.2851], ["O", 0.714, 0.37, 0.5959], ["O", 0.8387, 0.3603, 0.4408], ["O", 0.9245, 0.9719, 0.7207], ["O", 0.4227, 0.5751, 0.7588], ["O", 0.6095, 0.9318, 0.4793], ["O", 0.3268, 0.3136, 0.4244], ["Si", 0.337, 0.0006, 0.4523], ["Si", 0.6998, 0.2797, 0.4091], ["O", 0.4984, 0.3847, 0.6189], ["O", 0.9297, 0.2549, 0.2156], ["O", 0.0551, 0.6751, 0.5667], ["Si", 0.7712, 0.391, 0.8058], ["O", 0.6308, 0.3909, 0.8022], ["O", 0.0982, 0.6326, 0.8389], ["O", 0.789, 0.3619, 0.8618], ["Si", 0.7002, 0.126, 0.7525], ["O", 0.7258, 0.8416, 0.2177], ["O", 0.8379, 0.0436, 0.2751], ["O", 0.8743, 0.2704, 0.6101], ["Si", 0.7907, 0.3025, 0.5684], ["O", 0.4785, 0.4878, 0.8378], ["O", 0.2639, 0.7147, 0.6123], ["O", 0.7801, 0.0925, 0.7114], ["O", 0.5375, 0.505, 0.462], ["O", 0.5921, 0.183, 0.2771], ["O", 0.953, 0.9714, 0.8144], ["Si", 0.5156, 0.837, 0.3345], ["Si", 0.0138, 0.0593, 0.7655], ["O", 0.3786, 0.5159, 0.5832], ["O", 0.2944, 0.5661, 0.8391], ["O", 0.3952, 0.9918, 0.2264], ["Si", 0.7807, 0.9517, 0.7047], ["O", 0.8944, 0.4017, 0.5278], ["O", 0.0897, 0.9587, 0.3977], ["Si", 0.6358, 0.8027, 0.6187], ["Si", 0.4813, 0.5134, 0.6215], ["O", 0.649, 0.8508, 0.5639], ["Si", 0.5049, 0.3601, 0.8374], ["O", 0.1155, 0.3192, 0.6253], ["O", 0.9644, 0.7475, 0.8344], ["O", 0.4377, 0.8429, 0.769], ["O", 0.3327, 0.0066, 0.7693], ["P", 0.0668, 0.9422, 0.454], ["O", 0.4398, 0.0861, 0.4963], ["O", 0.6355, 0.4251, 0.2919], ["O", 0.5372, 0.5466, 0.2369], ["Si", 0.3218, 0.5518, 0.5356], ["O", 0.3882, 0.5548, 0.413], ["O", 0.5533, 0.7487, 0.8251], ["O", 0.5329, 0.334, 0.8923], ["O", 0.215, 0.3857, 0.7242], ["O", 0.1686, 0.0994, 0.759], ["O", 0.9362, 0.8567, 0.4759], ["O", 0.1779, 0.5395, 0.5493], ["O", 0.9741, 0.9112, 0.9033], ["O", 0.346, 0.8752, 0.6883], ["O", 0.5565, 0.0849, 0.7285], ["O", 0.0772, 0.4475, 0.7817], ["Si", 0.5394, 0.8523, 0.5278], ["O", 0.1015, 0.2276, 0.2747], ["O", 0.5991, 0.3252, 0.4333], ["O", 0.504, 0.7927, 0.6457], ["O", 0.4241, 0.6995, 0.5163], ["O", 0.8886, 0.539, 0.7875], ["O", 0.3894, 0.6868, 0.337], ["O", 0.4698, 0.9263, 0.5567], ["O", 0.1418, 0.1053, 0.4606], ["O", 0.0538, 0.3993, 0.8754], ["Si", 0.3827, 0.5491, 0.3528], ["O", 0.63, 0.8362, 0.2994], ["O", 0.2938, 0.6207, 0.6951], ["Si", 0.2163, 0.13, 0.4053], ["Si", 0.9701, 0.1575, 0.2401], ["Si", 0.2264, 0.2839, 0.3101], ["O", 0.6758, 0.0228, 0.7982], ["Si", 0.6182, 0.4245, 0.4771], ["P", 0.1304, 0.6147, 0.585], ["Si", 0.0596, 0.3388, 0.7416], ["O", 0.6593, 0.8393, 0.7385], ["O", 0.8387, 0.3907, 0.2647], ["Si", 0.584, 0.8631, 0.7844], ["O", 0.5466, 0.3584, 0.528], ["P", 0.338, 0.5222, 0.7131], ["O", 0.7767, 0.2805, 0.7701], ["Si", 0.0196, 0.9061, 0.8492], ["O", 0.5108, 0.5393, 0.3336], ["O", 0.0294, 0.5888, 0.4667], ["O", 0.374, 0.232, 0.815], ["O", 0.7279, 0.3189, 0.3535], ["O", 0.4221, 0.4997, 0.6767], ["Si", 0.3552, 0.7588, 0.6598], ["Si", 0.2679, 0.0829, 0.7965], ["O", 0.3446, 0.1038, 0.4112], ["P", 0.7073, 0.9242, 0.2546], ["Si", 0.7052, 0.3322, 0.2959], ["P", 0.8976, 0.4784, 0.4788], ["Si", 0.5572, 0.3176, 0.583], ["O", 0.1836, 0.9116, 0.4725], ["P", 0.0189, 0.6738, 0.8014], ["O", 0.3062, 0.4464, 0.493], ["O", 0.1818, 0.9915, 0.8423], ["Si", 0.1349, 0.5124, 0.8342], ["O", 0.2456, 0.4223, 0.3349], ["O", 0.4719, 0.1546, 0.5874], ["O", 0.0048, 0.1969, 0.7677], ["O", 0.3995, 0.9105, 0.4317], ["O", 0.6207, 0.6541, 0.6205], ["Si", 0.5182, 0.0281, 0.2633], ["Si", 0.412, 0.951, 0.739], ["O", 0.6164, 0.9823, 0.2354], ["O", 0.7639, 0.9071, 0.6493], ["O", 0.3672, 0.3234, 0.2816], ["O", 0.7805, 0.5145, 0.4866], ["O", 0.0995, 0.7494, 0.76], ["O", 0.4693, 0.9371, 0.3121], ["H", 0.3495, 0.0421, 0.2308], ["H", 0.6104, 0.6388, 0.2339], ["H", 0.8733, 0.3367, 0.2467], ["H", 0.9191, 0.965, 0.2048], ["H", 0.0361, 0.9234, 0.9291], ["H", 0.8672, 0.3561, 0.8718], ["H", 0.6159, 0.333, 0.8976], ["H", 0.09, 0.417, 0.908]]}, "structure_after_r2scan": {"lattice_angstrom": [[11.46, 0.0, 0.0], [-5.73, 9.924, 0.0], [0.0, 0.0, 27.68]], "sites_fractional": [["Mo", 0.1769, 0.6865, 0.0551], ["Se", 0.842, 0.3521, 0.9952], ["Se", 0.8442, 0.3528, 0.116], ["Mo", 0.3439, 0.0188, 0.0555], ["Se", 0.0095, 0.685, 0.9952], ["Se", 0.0103, 0.6858, 0.1154], ["Mo", 0.1764, 0.187, 0.0551], ["Se", 0.8416, 0.8522, 0.9959], ["Se", 0.8438, 0.8518, 0.115], ["Mo", 0.3437, 0.5188, 0.055], ["Se", 0.0093, 0.1856, 0.995], ["Se", 0.0109, 0.1886, 0.1152], ["Mo", 0.5103, 0.8523, 0.0556], ["Se", 0.1768, 0.5194, 0.9952], ["Se", 0.1765, 0.5189, 0.1151], ["Mo", 0.5097, 0.352, 0.0555], ["Se", 0.1773, 0.0198, 0.9957], ["Se", 0.1763, 0.0196, 0.1152], ["Mo", 0.6758, 0.6852, 0.0556], ["Se", 0.344, 0.3525, 0.995], ["Se", 0.3428, 0.3525, 0.1155], ["Mo", 0.8441, 0.02, 0.0557], ["Se", 0.5104, 0.6862, 0.9953], ["Se", 0.5089, 0.6847, 0.1156], ["Mo", 0.6773, 0.186, 0.0558], ["Se", 0.3444, 0.8529, 0.9953], ["Se", 0.3434, 0.8521, 0.1156], ["Mo", 0.8433, 0.5188, 0.0555], ["Se", 0.5108, 0.1855, 0.9959], ["Se", 0.51, 0.1856, 0.1158], ["Mo", 0.0096, 0.8518, 0.0551], ["Se", 0.6764, 0.5188, 0.9955], ["Se", 0.6765, 0.5186, 0.1157], ["Mo", 0.0092, 0.3524, 0.0549], ["Se", 0.6771, 0.0194, 0.9957], ["Se", 0.6777, 0.0195, 0.116], ["Si", 0.5191, 0.0782, 0.5466], ["O", 0.1575, 0.1488, 0.3649], ["O", 0.9681, 0.0463, 0.2105], ["O", 0.5595, 0.8688, 0.3811], ["O", 0.0566, 0.5163, 0.6279], ["O", 0.6329, 0.1103, 0.4154], ["O", 0.6852, 0.1667, 0.5452], ["P", 0.376, 0.4349, 0.4507], ["P", 0.0211, 0.3665, 0.6393], ["O", 0.9927, 0.3614, 0.6959], ["Si", 0.5492, 0.9511, 0.426], ["Si", 0.4537, 0.6037, 0.8194], ["Si", 0.4666, 0.4156, 0.289], ["O", 0.7157, 0.3705, 0.597], ["O", 0.8264, 0.3457, 0.4437], ["O", 0.924, 0.9746, 0.7235], ["O", 0.4295, 0.5861, 0.7599], ["O", 0.61, 0.92, 0.4747], ["O", 0.3149, 0.298, 0.4302], ["Si", 0.3344, 0.9925, 0.4582], ["Si", 0.6898, 0.2691, 0.4097], ["O", 0.4994, 0.3813, 0.6208], ["O", 0.9062, 0.2478, 0.2248], ["O", 0.062, 0.6807, 0.5655], ["Si", 0.7965, 0.4087, 0.8041], ["O", 0.6584, 0.4127, 0.7995], ["O", 0.1246, 0.6549, 0.8343], ["O", 0.8145, 0.3872, 0.8603], ["Si", 0.7153, 0.1366, 0.753], ["O", 0.6887, 0.8307, 0.2113], ["O", 0.7883, 0.0174, 0.2751], ["O", 0.8824, 0.2811, 0.613], ["Si", 0.7961, 0.306, 0.5702], ["O", 0.4985, 0.4987, 0.8352], ["O", 0.2701, 0.7251, 0.6127], ["O", 0.785, 0.099, 0.7088], ["O", 0.5294, 0.4955, 0.4629], ["O", 0.5673, 0.1498, 0.2905], ["O", 0.9732, 0.9878, 0.8172], ["Si", 0.4757, 0.8087, 0.3315], ["Si", 0.0198, 0.0678, 0.7663], ["O", 0.3827, 0.5178, 0.5871], ["O", 0.3137, 0.5778, 0.8422], ["O", 0.3661, 0.9988, 0.2287], ["Si", 0.7845, 0.9569, 0.7034], ["O", 0.8961, 0.4048, 0.529], ["O", 0.068, 0.9368, 0.4157], ["Si", 0.6491, 0.8029, 0.6156], ["Si", 0.4902, 0.5151, 0.623], ["O", 0.6631, 0.8515, 0.5607], ["Si", 0.524, 0.3705, 0.8313], ["O", 0.1238, 0.3317, 0.6277], ["O", 0.0098, 0.7818, 0.8112], ["O", 0.4479, 0.8579, 0.7725], ["O", 0.3282, 0.0089, 0.7613], ["P", 0.0666, 0.9344, 0.4723], ["O", 0.4495, 0.0868, 0.4979], ["O", 0.5869, 0.3846, 0.2957], ["O", 0.4759, 0.4924, 0.2389], ["Si", 0.3262, 0.5502, 0.5386], ["O", 0.3691, 0.5374, 0.4167], ["O", 0.5697, 0.7601, 0.8246], ["O", 0.5301, 0.3184, 0.8844], ["O", 0.2255, 0.3943, 0.7241], ["O", 0.1743, 0.1119, 0.7559], ["O", 0.9459, 0.855, 0.5009], ["O", 0.1847, 0.5443, 0.5514], ["O", 0.9989, 0.8674, 0.8974], ["O", 0.3785, 0.89, 0.6861], ["O", 0.5683, 0.1003, 0.7334], ["O", 0.0962, 0.4542, 0.7858], ["Si", 0.5492, 0.8493, 0.5254], ["O", 0.0478, 0.1877, 0.2886], ["O", 0.5879, 0.3115, 0.4356], ["O", 0.5126, 0.7885, 0.6402], ["O", 0.4321, 0.6945, 0.5176], ["O", 0.9155, 0.5509, 0.7822], ["O", 0.3535, 0.6586, 0.3406], ["O", 0.4821, 0.9245, 0.5554], ["O", 0.1409, 0.098, 0.4742], ["O", 0.0706, 0.4286, 0.8801], ["Si", 0.3485, 0.5224, 0.3566], ["O", 0.58, 0.8028, 0.2927], ["O", 0.3073, 0.6284, 0.6935], ["Si", 0.1952, 0.1102, 0.4159], ["Si", 0.9317, 0.1374, 0.2467], ["Si", 0.1795, 0.249, 0.3205], ["O", 0.6949, 0.0317, 0.7974], ["Si", 0.6097, 0.4146, 0.478], ["P", 0.1376, 0.623, 0.5855], ["Si", 0.0716, 0.35, 0.7434], ["O", 0.6578, 0.8456, 0.7357], ["O", 0.7962, 0.3679, 0.2622], ["Si", 0.5943, 0.8731, 0.7845], ["O", 0.5431, 0.3532, 0.53], ["P", 0.3497, 0.5307, 0.7137], ["O", 0.7967, 0.2912, 0.7704], ["Si", 0.0491, 0.9164, 0.8439], ["O", 0.4717, 0.5078, 0.3357], ["O", 0.0193, 0.5815, 0.4641], ["O", 0.4001, 0.2523, 0.8014], ["O", 0.7211, 0.3194, 0.3556], ["O", 0.4393, 0.5092, 0.6793], ["Si", 0.3702, 0.7652, 0.6578], ["Si", 0.2835, 0.1012, 0.7901], ["O", 0.3259, 0.0861, 0.4165], ["P", 0.6626, 0.9021, 0.2502], ["Si", 0.6744, 0.3087, 0.2986], ["P", 0.8898, 0.4709, 0.4785], ["Si", 0.5576, 0.3134, 0.5847], ["O", 0.1899, 0.9086, 0.4859], ["P", 0.0535, 0.6838, 0.79], ["O", 0.3034, 0.4372, 0.4983], ["O", 0.2097, 0.022, 0.8394], ["Si", 0.1557, 0.5301, 0.8369], ["O", 0.2074, 0.3925, 0.344], ["O", 0.4787, 0.1501, 0.5894], ["O", 0.0093, 0.2044, 0.7671], ["O", 0.391, 0.8992, 0.4362], ["O", 0.6321, 0.653, 0.6185], ["Si", 0.4791, 0.0075, 0.2654], ["Si", 0.4244, 0.9613, 0.7386], ["O", 0.5714, 0.9623, 0.2334], ["O", 0.7718, 0.9092, 0.6482], ["O", 0.3164, 0.2812, 0.2909], ["O", 0.7723, 0.5062, 0.4865], ["O", 0.1364, 0.7281, 0.7465], ["O", 0.417, 0.8983, 0.3094], ["H", 0.3142, 0.0408, 0.2368], ["H", 0.5518, 0.5805, 0.2324], ["H", 0.8432, 0.3171, 0.2474], ["H", 0.8913, 0.9579, 0.2041], ["H", 0.0518, 0.9197, 0.9249], ["H", 0.8926, 0.3861, 0.8735], ["H", 0.6152, 0.3396, 0.8986], ["H", 0.1035, 0.449, 0.9134]]}, "definitions": "The barrier for holes is the channel's valence edge less the insulator's, and that for electrons is the insulator's conduction edge less the channel's. By our own rule, the glass's valence edge passes over one filled level for every 20 anions, which in oxides usually puts it 0.2 to 0.7 eV under the highest, and with nitrogen can put it further. Its conduction edge passes over up to as many empty levels that are spread over fewer than ten atoms.", "run_times": ["r²SCAN and HSE06 on the channel in our DFT code, 2 runs (3 to 12 atoms): 10 to 58 s each on 16 vCPUs (AMD EPYC).", "melt, quench and vibrations of the glass with PET-MAD, 6 runs (124 atoms): 1,257 to 6,115 s each on 4 vCPUs (AMD EPYC, Intel Xeon).", "r²SCAN relaxation of the glass in our DFT code, 6 runs (124 atoms): 129 to 330 s each on 16 vCPUs (AMD EPYC, Intel Xeon).", "levels of the glass in our DFT code, once with HSE06 and twice with dielectric-dependent PBE0, 6 runs (124 atoms): 301 to 378 s each on 16 vCPUs (AMD EPYC).", "melt and quench of the film with PET-MAD, 16 runs (136 atoms): 2,021 to 2,510 s each on 4 vCPUs (AMD EPYC).", "relaxation of the sheet on the film with PET-MAD and D3, 16 runs (172 atoms): 573 to 1,009 s each on 4 vCPUs (AMD EPYC).", "r²SCAN+rVV10 relaxation of the stack in our DFT code, 16 runs (172 atoms): 79 to 192 s each on 16 vCPUs (AMD EPYC, Intel Xeon)."]}